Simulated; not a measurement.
{"formula": "Cs2Ce2Se5", "space_group": "Cmce", "property": "effective masses", "method": {"name": "r²SCAN+rVV10 without spin–orbit coupling or phonons, as the bare bands' conductivity masses, averaged over each edge's carriers at 300 K", "program": "The DFT code and BoltzTraP2 26.3.1"}, "notes": ["A carrier's mass is the harmonic mean over directions.", "The distance to the next band is the least at one k-point, among the states within 0.1 eV of the edge.", "A density-of-states mass gives the effective density of states at 300 K, and can lie under the conductivity mass where a band isn't parabolic.", "Values are capped at 50 mₑ. A heavier mass is only rough, and the interpolation's noise can make it far too light.", "Coordinates of k are in the reciprocal axes of the conventional cell.", "The remaining notes are on the crystal's structure and ground state.", "r²SCAN leaves the 4f electron of trivalent Ce at the Fermi level, which can make an insulator a metal. A partly filled 4f shell has several states in r²SCAN, and a calculation can end in one that is up to 0.1 eV per atom above the lowest."], "caution": "Some of these results are doubtful; see the notes after them.", "structure": {"cell": {"a": 17.306, "b": 8.057, "c": 8.064}, "sites": [["Cs", "8d", 0.208, 0, 0], ["Ce", "8f", 0, 0.1643, 0.3361], ["Se", "4a", 0, 0, 0], ["Se", "16g", 0.1049, 0.1437, 0.6436]], "relaxed_in": "r²SCAN+rVV10", "starting_structure": "a calculated one from the Alexandria database"}, "values": {"electron_mass_mₑ": 33, "electron_masses_by_direction_mₑ": {"along c": 22, "along b": 22, "along a": "over 50"}, "electron_density_of_states_mass_mₑ": 14, "effective_density_of_conduction_states_at_300_K_per_cm3": 1.4e+21, "conduction_bottom_at": "zone-boundary point k = (1, 0, 0)", "distance_to_the_next_conduction_band_eV": 0.0, "hole_mass_mₑ": 1.9, "hole_masses_by_direction_mₑ": {"along c": 1.3, "along b": 1.3, "along a": "over 50"}, "hole_density_of_states_mass_mₑ": 5.9, "effective_density_of_valence_states_at_300_K_per_cm3": 3.6e+20, "valence_top_at": "Γ", "distance_to_the_next_valence_band_eV": 0.0}, "ground_state": {"method": "r²SCAN+rVV10", "program": "dft", "energy_above_hull_meV_per_atom": 45, "magnetic_order": "none"}, "notes_on_the_results": {"notes": ["The conduction band comes within 0.02 eV of its bottom at Γ too.", "Electrons, whose edge lies at the zone-boundary point k = (1, 0, 0): 22.3 mₑ along c, 22.4 along b and 1900 along a, with a harmonic mean of 33.3. Their band comes within 0.02 eV of that edge at Γ, where the gap counts as direct. Their density-of-states mass, with all bands and valleys, is 14.4 mₑ. At the edge's own wavevector, the next band lies 0.06 eV higher. Among the states within 0.1 eV of the edge, that vertical distance falls to zero.", "Holes, whose edge lies at Γ: 1.29 mₑ along c, 1.34 along b and 60 along a, with a harmonic mean of 1.95. Their density-of-states mass, with all bands and valleys, is 5.94 mₑ. At the edge's own wavevector, the next band lies 0.01 eV lower. Among the states within 0.1 eV of the edge, that vertical distance falls to zero.", "HSE06 puts the valence top at zone-boundary point k = (1, 0, 0), so the holes' masses may differ from these.", "The gap of these bands, 0.52 eV, is well under HSE06's with spin–orbit coupling, 0.91, so their edges may be other states than the real ones, or have other shapes.", "The conduction band may be cerium's 4f, which r²SCAN misplaces.", "The remaining notes are on the crystal's structure and ground state.", "At its size, the gap in r²SCAN+rVV10 is typically 20 to 40% too narrow, by our tests, and can be under half the real one.", "Its Ce comes out tetravalent, with no moment, which is doubtful in a compound without N, O, F or Cl: in our tests Ce was trivalent in all 30 such compounds that had a gap and a measured structure, though most of their formulas ask for that. So the real crystal, if it exists, may have moments on Ce, and then a narrower gap or none, whatever the method's usual error."], "on_the_method": {"known_error": "We have no test on bands as narrow as its electrons', whose masses depend strongly on the functional, and whose real carriers often hop as small polarons."}}, "run_times": {"this_property": ["r²SCAN+rVV10 single point with band energies, 6 runs (18 atoms, 48 k-points): from 15 s (bands at 24 k-points) to 79 s (bands at 250 k-points) on 16 vCPUs (Intel Xeon), summing to 6.0 min.", "r²SCAN+rVV10 single point with band energies (18 atoms, 48 k-points, bands at 1 k-point): 42 s on 4 vCPUs (Intel Xeon).", "BoltzTraP2, band interpolation and Boltzmann transport (18 atoms, 30 bands, 629 irreducible k-points): 17 s on 4 vCPUs (Intel Xeon).", "Together these used 1.7 vCPU-hours."]}}